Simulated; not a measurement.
{"formula": "CrW3S8", "space_group": "P-6m2", "property": "phonon spectrum", "method": {"name": "harmonic phonons by finite displacements in r²SCAN+rVV10", "program": "The DFT code for the forces and phonopy 4.13 for the interpolation, with our own scripts for the force constants and sums", "known_error": "In our tests on crystals that r²SCAN makes magnetic metals, the highest optical frequency at Γ, without any longitudinal shift, was typically 4% from the measured one and at worst 19% (12 crystals), but it gave a stable ferromagnet (hcp Co) a large imaginary mode in two programs."}, "notes": ["The force constants are from frozen waves at 12 distinct wavevectors, on a superlattice that is at least 10 Å across. The softest waves were calculated again with more k-points.", "In its magnetic state the force constants repeat in a cell 2 times the primitive one, in which modes are counted.", "The electrons are smeared by 0.15 eV, which weakens any anomaly that comes from the Fermi surface.", "The modes are counted in a larger cell than the crystal's primitive one, and each wave holds several of the crystal's own. So Γ, the zone's boundary and a wave that doubles the cell are here the larger cell's, and no frequency counts as the crystal's value at one of those.", "The sums over the modes are given whether or not the crystal survives to each temperature, and leave out anharmonicity, thermal expansion, the electrons' part and the spins' part.", "The k-points can move a metal's low modes far: in our tests a denser mesh raised one by half in one metal, and made a large imaginary one real in another.", "An instability that the Fermi surface causes between the calculated wavevectors could be missed, as could a weak one to a uniform strain.", "The Debye temperature is that of a Debye spectrum with the same mean frequency, and can lie far from the usual one, which rests on the sound waves.", "Wavevectors q are in the reciprocal axes of the conventional cell.", "The values leave out spin–orbit coupling.", "The remaining notes are on the crystal's structure and ground state.", "r²SCAN+rVV10 can give a metal moments that are too large, or that the real one lacks, and can choose the wrong order."], "caution": "Some of these results are doubtful; see the notes after them.", "values": {"has_imaginary_modes": null, "highest_frequency_cm-1": 444, "dispersion_in_the_larger_cell_cm-1": {"(ζ, 0, 0)": {"ζ = 0": [0, 0, 0, 16, 16, 19, 19, 24, 24, 28, 33, 46, 132, 133, 134, 146, 147, 149, 168, 171, 178, 178, 179, 218, 239, 241, 261, 294, 296, 296, 297, 298, 299, 299, 306, 326, 326, 328, 344, 344, 346, 348, 349, 350, 351, 357, 357, 358, 358, 358, 359, 360, 366, 375, 377, 377, 378, 379, 379, 381, 392, 405, 409, 410, 411, 421, 423, 427, 438, 440, 441, 444], "ζ = 1/4*": [80, 82, 84, 94, 101, 102, 103, 115, 139, 140, 141, 144, 144, 145, 148, 148, 149, 163, 169, 172, 172, 173, 185, 201, 249, 275, 285, 290, 295, 312, 313, 315, 325, 340, 340, 341, 341, 341, 342, 349, 351, 351, 352, 353, 353, 355, 355, 356, 356, 359, 360, 361, 362, 367, 367, 367, 368, 368, 369, 369, 393, 396, 397, 399, 399, 402, 403, 405, 406, 415, 417, 419], "ζ = 1/2": [132, 132, 133, 133, 134, 134, 145, 145, 147, 147, 148, 148, 166, 166, 178, 178, 178, 178, 179, 179, 179, 179, 217, 217, 259, 259, 292, 292, 307, 307, 326, 326, 326, 326, 328, 328, 344, 344, 345, 345, 346, 346, 348, 348, 349, 349, 350, 350, 354, 354, 365, 365, 377, 377, 377, 377, 378, 378, 378, 378, 379, 379, 380, 380, 397, 397, 409, 409, 410, 410, 412, 412]}, "(ζ, ζ, 0)": {"ζ = 0": [0, 0, 0, 16, 16, 19, 19, 24, 24, 28, 33, 46, 132, 133, 134, 146, 147, 149, 168, 171, 178, 178, 179, 218, 239, 241, 261, 294, 296, 296, 297, 298, 299, 299, 306, 326, 326, 328, 344, 344, 346, 348, 349, 350, 351, 357, 357, 358, 358, 358, 359, 360, 366, 375, 377, 377, 378, 379, 379, 381, 392, 405, 409, 410, 411, 421, 423, 427, 438, 440, 441, 444], "ζ = 1/3*": [94, 95, 97, 110, 120, 121, 121, 131, 146, 146, 147, 151, 151, 152, 154, 154, 154, 171, 186, 186, 186, 187, 195, 215, 256, 277, 279, 287, 297, 320, 320, 322, 322, 338, 338, 338, 340, 347, 348, 349, 352, 353, 354, 355, 359, 359, 359, 360, 360, 360, 361, 361, 362, 363, 364, 364, 365, 367, 367, 368, 386, 386, 389, 393, 395, 397, 397, 398, 400, 412, 413, 416], "ζ = 1/2": [132, 132, 133, 133, 134, 134, 145, 145, 147, 147, 148, 148, 166, 166, 178, 178, 178, 178, 179, 179, 179, 179, 217, 217, 259, 259, 292, 292, 307, 307, 326, 326, 326, 326, 328, 328, 344, 344, 345, 345, 346, 346, 348, 348, 349, 349, 350, 350, 354, 354, 365, 365, 377, 377, 377, 377, 378, 378, 378, 378, 379, 379, 380, 380, 397, 397, 409, 409, 410, 410, 412, 412]}, "(0, 0, ζ)": {"ζ = 0": [0, 0, 0, 16, 16, 19, 19, 24, 24, 28, 33, 46, 132, 133, 134, 146, 147, 149, 168, 171, 178, 178, 179, 218, 239, 241, 261, 294, 296, 296, 297, 298, 299, 299, 306, 326, 326, 328, 344, 344, 346, 348, 349, 350, 351, 357, 357, 358, 358, 358, 359, 360, 366, 375, 377, 377, 378, 379, 379, 381, 392, 405, 409, 410, 411, 421, 423, 427, 438, 440, 441, 444], "ζ = 1/4*": [4, 4, 8, 13, 13, 20, 20, 24, 24, 24, 36, 46, 132, 133, 134, 146, 147, 149, 168, 171, 178, 178, 179, 218, 239, 241, 261, 294, 296, 296, 297, 298, 299, 299, 306, 326, 326, 328, 344, 344, 346, 348, 349, 350, 351, 357, 357, 358, 358, 358, 359, 360, 366, 375, 377, 377, 378, 379, 379, 381, 392, 405, 409, 410, 411, 421, 423, 427, 439, 440, 442, 444], "ζ = 1/2": [8, 8, 11, 11, 15, 18, 22, 22, 23, 23, 38, 45, 132, 133, 134, 146, 147, 149, 168, 171, 178, 178, 179, 218, 239, 241, 261, 294, 296, 296, 297, 298, 299, 299, 306, 326, 326, 328, 344, 344, 346, 348, 349, 351, 351, 357, 357, 358, 358, 358, 359, 360, 366, 375, 377, 377, 378, 379, 379, 381, 392, 405, 409, 410, 411, 421, 423, 427, 439, 439, 442, 444]}}, "density_of_states": {"bin_width_cm-1": 25, "percent_of_modes": [0, 1, 2, 3, 4, 11, 6, 4, 1, 1, 2, 4, 6, 11, 25, 8, 10, 1]}, "mean_frequency_cm-1": 283, "mean_frequency_by_element_cm-1": {"Cr": 268, "W": 177, "S": 324}, "debye_temperature_of_the_mean_frequency_K": 542, "widest_gap_cm-1": 17, "branch_groups": [{"branches": 24, "range_cm-1": [0, 222], "kinetic_energy_percent": {"W": 61, "S": 27, "Cr": 12}}, {"branches": 48, "range_cm-1": [239, 444], "kinetic_energy_percent": {"S": 86}}], "zero_point_energy_meV_per_atom": 52.6, "vibrational_free_energy_meV_per_atom": {"50 K": 52, "100 K": 51, "200 K": 40, "298 K": 21, "600 K": -75, "1000 K": -261}, "vibrational_entropy_J_per_K_mol_atoms": {"50 K": 1.5, "100 K": 5.3, "200 K": 14.5, "298 K": 22.3, "600 K": 38.2, "1000 K": 50.6}, "isochoric_heat_capacity_J_per_K_mol_atoms": {"50 K": 3.1, "100 K": 8.8, "200 K": 17.5, "298 K": 21.1, "600 K": 23.9, "1000 K": 24.6}, "isochoric_specific_heat_at_298_K_J_per_g_K": 0.294, "mean_on_site_force_constant_N_per_m": {"Cr": 261, "W": 450, "S": 212}, "rms_displacement_along_one_axis_at_298_K_Å": null, "rms_displacement_along_one_axis_at_0_K_Å": null, "rms_displacement_by_axis_at_298_K_Å": null}, "structure": {"cell": {"a": 3.165, "c": 24.793}, "sites": [["Cr", "1a", 0, 0, 0], ["W", "1d", "1/3", "2/3", 0.5], ["W", "2g", 0, 0, 0.2488], ["S", "2g", 0, 0, 0.437], ["S", "2h", "1/3", "2/3", 0.0582], ["S", "2i", "2/3", "1/3", 0.1857], ["S", "2i", "2/3", "1/3", 0.3118]], "relaxed_in": "r²SCAN+rVV10", "starting_structure": "a calculated one, made by putting other elements into a structure from the Materials Project or the Crystallography Open Database and relaxing it with the learned potential PET-OMat"}, "ground_state": {"method": "r²SCAN+rVV10", "program": "dft", "energy_above_hull_meV_per_atom": 48, "magnetic_order": "antiferromagnetic"}, "notes_on_the_results": {"notes": ["The mode of 8 cm⁻¹ at q = (0, 0, 1/2) is within the calculation's noise of zero, and so might be imaginary.", "At Γ the optical modes are at 16, 16, 19, 19, 24, 24, 28, 33, 46, 132, 133, 134, 146, 147, 149, 168, 171, 178, 178, 179, 218, 239, 241, 261, 294, 296, 296, 297, 298, 299, 299, 306, 326, 326, 328, 344, 344, 346, 348, 349, 350, 351, 357, 357, 358, 358, 358, 359, 360, 366, 375, 377, 377, 378, 379, 379, 381, 392, 405, 409, 410, 411, 421, 423, 427, 438, 440, 441 and 444 cm⁻¹.", "On the zone's boundary, where a wave doubles the cell, the lowest mode at each point is 8 cm⁻¹ at q = (0, 0, 1/2), 79 cm⁻¹ at q = (1/4, 0, 0), 80 cm⁻¹ at q = (1/4, 0, 1/2), 132 cm⁻¹ at q = (1/2, 0, 0), 132 cm⁻¹ at q = (1/2, 0, 1/2), 139 cm⁻¹ at q = (1/4, 1/4, 0) and 139 cm⁻¹ at q = (1/4, 1/4, 1/2). The softest has 74% of its kinetic energy on W and 26% on S, and moves the atoms mostly perpendicular to c.", "A mode at Γ or on the zone's boundary is too soft, beside the calculation's noise, to be sure of its frequency or that it's real, so the displacements are unsettled and may be far off, and the sums at 50 to 200 K are less sure than the rest.", "It's calculated as a metal, without LO–TO splitting, so if the real crystal has a gap, the top of each band of modes may be too low.", "The forces are those of its calculated antiferromagnetic order at 0 K.", "The dispersion's lines are in the reciprocal axes of the conventional cell, and run from Γ up to the wave that doubles the cell in which modes are counted, so each point also has the modes that are folded onto it. A point with * is interpolated, which is least sure for the lowest branches, and can make a real mode imaginary. The moments make some equivalent directions unlike. Each line is only one of those, and its indices don't say which.", "The remaining notes are on the crystal's structure and ground state.", "A non-collinear magnetic order, of which none was calculated, is likely to be lower.", "In its magnetic order, a distortion shifts atoms by up to 0.01 Å, which is averaged out in the structure that is given.", "The ground state's bands, in r²SCAN+rVV10, touch or overlap only slightly, and that functional can close a real gap."]}, "run_times": {"this_property": ["r²SCAN+rVV10 single point, 245 runs (spin-polarised): from 2.5 min (48 atoms, 96 k-points) to 14 min (96 atoms, 48 k-points) on 16 vCPUs, summing to 31 h.", "r²SCAN+rVV10 single point, 18 runs (96 atoms, 64 k-points, spin-polarised): 5.2 to 7.2 min each on 32 vCPUs (AMD EPYC), summing to 1.8 h.", "phonopy, phonon spectrum and thermal properties from given force constants (24 atoms): 3 s on 4 vCPUs (AMD EPYC).", "phonopy, phonon density of states from given force constants (24 atoms): 3 s on 4 vCPUs (AMD EPYC).", "phonopy, phonon dispersion from given force constants (24 atoms): 2 s on 4 vCPUs (AMD EPYC).", "Together these used 553 vCPU-hours."]}}